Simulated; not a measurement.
{"material": "amorphous W₆₂Ni₁₄Nb₁₃Mo₁₁", "nominal_atomic_percent": {"Mo": 11.0, "Nb": 13.0, "Ni": 14.0, "W": 62.0}, "how_its_cells_were_made": "The learned potential PET-MAD-S 1.6 cooled 6 melts of about 100 atoms (starting temperature 2700 to 3200 K) at 21 to 68 K/ps, with its pressure corrected to DFT's, to 45% of their starting temperature, and then to 300 K in a few ps. VASP, in r²SCAN at one k-point, without spin, then relaxed each glass's atoms and volume at 0 K. So fast a quench leaves more disorder than a real glass has, and the composition may really crystallise or unmix.", "cell": "Number 3 of 5. One cell's values scatter about the glass's.", "atoms_in_the_cell": {"Mo": 11, "Nb": 12, "Ni": 14, "W": 61}, "structure": {"method": "A learned potential's quench, relaxed in r²SCAN by VASP.", "cubic_cell_side_angstrom": 11.564, "positions_angstrom": {"Mo": [[7.77, 10.61, 6.79], [8.1, 6.98, 1.21], [8.78, 2.31, 7.57], [11.56, 11.35, 2.33], [8.28, 10.1, 9.79], [3.22, 5.41, 5.53], [3.21, 3.4, 7.42], [4.0, 8.3, 10.0], [10.21, 10.88, 4.77], [4.19, 0.51, 4.06], [1.82, 3.12, 4.59]], "Nb": [[6.61, 4.9, 3.1], [4.31, 7.95, 6.94], [3.34, 0.51, 1.15], [1.65, 4.56, 9.85], [5.84, 6.14, 9.26], [11.29, 6.86, 8.7], [2.92, 1.34, 9.85], [6.48, 8.08, 10.91], [7.27, 9.73, 1.28], [10.48, 3.98, 8.76], [7.95, 3.35, 10.28], [0.16, 8.48, 3.93]], "Ni": [[7.64, 6.39, 5.47], [1.49, 5.13, 1.0], [0.85, 2.29, 8.89], [3.71, 10.52, 8.47], [0.53, 3.03, 11.33], [5.99, 9.48, 8.52], [3.62, 6.02, 11.32], [9.6, 8.73, 8.08], [7.25, 2.65, 1.39], [5.27, 6.72, 4.49], [6.46, 8.52, 5.79], [8.88, 3.25, 3.28], [4.79, 1.2, 8.42], [5.86, 0.25, 1.78]], "W": [[3.01, 6.14, 8.39], [8.79, 1.4, 5.21], [7.24, 10.68, 4.17], [10.38, 3.91, 5.32], [8.47, 6.0, 10.17], [9.04, 8.62, 5.38], [1.47, 7.25, 6.27], [11.27, 9.82, 9.69], [4.39, 9.55, 1.1], [3.06, 7.72, 4.07], [0.75, 0.55, 11.25], [11.0, 1.83, 3.76], [4.43, 3.94, 9.7], [8.74, 0.57, 2.49], [1.29, 0.13, 4.7], [9.52, 9.14, 2.59], [4.65, 3.28, 5.09], [0.06, 1.85, 6.61], [7.24, 7.88, 3.53], [7.54, 3.77, 5.47], [10.37, 6.48, 6.23], [0.89, 5.75, 4.07], [1.17, 7.27, 10.84], [2.42, 10.03, 2.84], [1.49, 2.23, 2.04], [6.2, 1.32, 6.19], [7.56, 7.64, 7.81], [11.26, 4.1, 2.45], [5.65, 5.43, 6.68], [5.96, 4.93, 0.42], [9.46, 6.06, 3.69], [5.51, 2.03, 11.2], [3.53, 5.15, 2.71], [9.71, 8.2, 11.07], [3.17, 3.42, 0.36], [7.74, 0.69, 11.47], [2.62, 9.84, 5.86], [3.05, 0.96, 6.58], [0.9, 4.64, 6.95], [2.26, 7.45, 1.62], [6.65, 1.9, 3.66], [8.31, 5.07, 7.65], [10.0, 2.21, 0.88], [7.13, 0.69, 8.91], [5.13, 10.61, 6.41], [10.04, 11.37, 7.55], [10.15, 1.21, 9.79], [1.96, 8.7, 8.49], [6.22, 3.24, 8.01], [0.42, 9.28, 0.92], [11.05, 6.82, 1.66], [4.71, 2.79, 2.26], [4.98, 9.53, 3.75], [1.21, 11.36, 8.17], [8.76, 4.6, 1.18], [10.72, 5.23, 11.18], [2.41, 10.12, 10.82], [11.55, 9.34, 6.68], [5.3, 10.95, 10.54], [5.21, 7.15, 1.75], [9.89, 10.88, 0.32]]}}, "density": {"method": "The volume that VASP's r²SCAN gave after the learned potential's quench.", "known_error": "Against 31 measured amorphous metals it was 3% high on average, and its root-mean-square error in a change was 9%.", "g_per_cm3": 15.3}, "resistivity": {"method": "Calculated by the Kubo–Greenwood formula, in r²SCAN without spin, by our plane-wave PAW DFT code, at 500 eV on a shifted 3×3×3 mesh. The formula's delta function is broadened to a half-width of 0.1 eV at 1/e of its height. The conductivity is averaged over the axes. The structure is VASP's relaxed one, with no thermal motion, so the temperature enters only by the Fermi function. Spin–orbit coupling, localisation beyond the cell, and a real sample's impurities, voids and surfaces are left out.", "known_error": "It narrowly missed our bar on 93 measured amorphous metals with under 40% of Mn, Fe and Co. It was about 10% low on average, and the root-mean-square error of the logarithm was 26% (32% among films), against 53% for one constant. By a split made afterwards, the 71 that are based on transition metals give 21% against 28%, with 83% of clearly different pairs in the right order, where our bar is 85%. All ten that measure over 300 µΩ cm came out at 0.4 to 0.7 of that. Only one of the 93 held nitrogen, and none was a boride or phosphide of an early transition metal.", "at_300_k_microohm_cm": 123.0, "at_other_broadenings_microohm_cm": {"0.05 eV": 121.0, "0.2 eV": 126.0, "0.4 eV": 126.0}, "notes_on_the_results": {"cautions": ["Among the checked alloys that were calculated at 100 to 200 µΩ cm, one constant did as well as this method (22%), so a small difference from another such alloy may not be real."]}}, "density_of_states": {"method": "Our sums over the same levels, in r²SCAN without spin, by our plane-wave PAW DFT code, each broadened by exp(−x²/s²) with s = 0.15 eV, and counting both spins.", "known_error": "It wasn't checked against measurements. A measured Sommerfeld coefficient is larger than the bare one, by the electrons' coupling to vibrations and spins.", "at_the_fermi_level_per_ev_and_atom": 0.78}, "run_times": ["r²SCAN ground state and Kubo–Greenwood sums in our DFT code (98 atoms): 333 s on 16 vCPUs (AMD EPYC)."]}